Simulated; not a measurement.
{"series": "Pd adatoms on Si(111), with different endings", "what_changes": "the surface's ending", "about": "These values are gathered from the members' own records, and the series may have further members that aren't given here. A pair of members is compared in the methods that have both. The methods disagree on it if two put it in opposite orders, each by more than any stated margin, and it's otherwise too close to tell if one is within that margin. Signs are counted likewise. A percentage is null where the mean size is within the margin. Agreement between methods doesn't show that they're right.", "quantities": [{"quantity": "adsorption energy, in eV", "methods_and_checks": ["Plane-wave PAW in the DFT code. Sites and paths were searched on a learned potential that was corrected to each member's first method, and were converged in every semilocal one, while any hybrid's values are single points. An adsorption energy is from the clean slab and the free atom, and is negative where the atom binds. Against 26 measured adsorption energies of metal atoms, nearly all on metals, r²SCAN+rVV10's median error is 26% (0.53 eV; always guessing the measured median gives 15%), and it binds too strongly in 21. That misses our mark of 10%."], "members": [{"member": "Si(111), with one Cl on each top Si atom", "note": "Its own record lists a doubt.", "r²SCAN+rVV10": -3.581, "rev-vdW-DF2": -3.043, "PBEsol": -3.88, "HSE06+D3(BJ)": -3.098}, {"member": "Si(111), with one F on each top Si atom", "note": "Its own record lists a doubt, and the adatom is only metastable on the surface.", "r²SCAN+rVV10": -3.637, "rev-vdW-DF2": -3.092, "PBEsol": -3.91, "HSE06+D3(BJ)": -3.087}, {"member": "Si(111), with one H on each top Si atom", "note": "Its own record lists a doubt, and the adatom is only metastable on the surface. Its lowest site leaves the surface's caps whole. One or two starts with the atom inside the surface's bonds to H gave no converged structure with such a bond open, which doesn't rule out a lower one.", "r²SCAN+rVV10": -3.531, "rev-vdW-DF2": -3.032, "PBEsol": -3.862, "HSE06+D3(BJ)": -3.043}], "agreement": {"margin": 0.02, "all methods": {"on_each_member's_sign": {"agree": 3, "disagree": 0}, "on_each_pair's_order": {"agree": 1, "disagree": 0, "too_close_to_tell": 2}}, "rev-vdW-DF2 against r²SCAN+rVV10": {"on_each_member's_sign": {"agree": 3, "disagree": 0}, "on_each_pair's_order": {"agree": 2, "disagree": 0, "too_close_to_tell": 1}, "mean_difference": 0.527, "mean_absolute_difference_as_percent_of_the_mean_size": 14.7, "mean_absolute_difference_in_changes_between_members_as_percent_of_their_mean_size": 43.4}, "PBEsol against r²SCAN+rVV10": {"on_each_member's_sign": {"agree": 3, "disagree": 0}, "on_each_pair's_order": {"agree": 2, "disagree": 0, "too_close_to_tell": 1}, "mean_difference": -0.301, "mean_absolute_difference_as_percent_of_the_mean_size": 8.4, "mean_absolute_difference_in_changes_between_members_as_percent_of_their_mean_size": 54.7}, "HSE06+D3(BJ) against r²SCAN+rVV10": {"on_each_member's_sign": {"agree": 3, "disagree": 0}, "on_each_pair's_order": {"agree": 2, "disagree": 0, "too_close_to_tell": 1}, "mean_difference": 0.507, "mean_absolute_difference_as_percent_of_the_mean_size": 14.2, "mean_absolute_difference_in_changes_between_members_as_percent_of_their_mean_size": 63.2}}}, {"quantity": "barrier for hopping, in the easiest direction, in eV", "methods_and_checks": ["Plane-wave PAW in the DFT code. Sites and paths were searched on a learned potential that was corrected to each member's first method, and were converged in every semilocal one, while any hybrid's values are single points. A barrier for hopping is the highest saddle on the lowest route that was found from the adatom's lowest site to a copy of it, less that site's energy. On flat faces, mostly of metals, r²SCAN+rVV10's barriers have a median error of 26% against 87 measurements, which misses our mark of 20%. Only 9 of them weren't on metals."], "members": [{"member": "Si(111), with one F on each top Si atom", "note": "Its own record lists a doubt, and the adatom is only metastable on the surface.", "r²SCAN+rVV10": 0.285, "rev-vdW-DF2": 0.192, "HSE06": 0.287}, {"member": "Si(111), with one H on each top Si atom", "note": "Its own record lists a doubt, and the adatom is only metastable on the surface. Its lowest site leaves the surface's caps whole. One or two starts with the atom inside the surface's bonds to H gave no converged structure with such a bond open, which doesn't rule out a lower one.", "r²SCAN+rVV10": 0.171, "rev-vdW-DF2": 0.142, "HSE06": 0.229}], "agreement": {"margin": 0.02, "all methods": {"on_each_member's_sign": {"agree": 2, "disagree": 0}, "on_each_pair's_order": {"agree": 1, "disagree": 0}}, "rev-vdW-DF2 against r²SCAN+rVV10": {"on_each_member's_sign": {"agree": 2, "disagree": 0}, "on_each_pair's_order": {"agree": 1, "disagree": 0}, "mean_difference": -0.061, "mean_absolute_difference_as_percent_of_the_mean_size": 26.8, "mean_absolute_difference_in_changes_between_members_as_percent_of_their_mean_size": 56.1}, "HSE06 against r²SCAN+rVV10": {"on_each_member's_sign": {"agree": 2, "disagree": 0}, "on_each_pair's_order": {"agree": 1, "disagree": 0}, "mean_difference": 0.03, "mean_absolute_difference_as_percent_of_the_mean_size": 13.2, "mean_absolute_difference_in_changes_between_members_as_percent_of_their_mean_size": 49.1}}}]}